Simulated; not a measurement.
{"series": "On bare amorphous Al₂O₃, one Al atom takes one OCH₃ after another", "what_changes": "their number", "about": "These values are gathered from the members' own records, and the series may have further members that aren't given here. A pair of members is compared in the methods that have both. The methods disagree on it if two put it in opposite orders, each by more than any stated margin, and it's otherwise too close to tell if one is within that margin. Signs are counted likewise. A percentage is null where the mean size is within the margin. Agreement between methods doesn't show that they're right.", "quantities": [{"quantity": "the energy to take up the last ligand from its acid, in eV", "methods_and_checks": ["A model of a step in thermal atomic layer etching. Materials and reagents are varied systematically, so this pair needn't be a known or workable etch. Each value is the energy of its equation's right side less the left, so a large positive one is a very unfavourable step. What isn't in square brackets is a gas. Each gas is the one written molecule, though some would condense or form dimers, as those of Al and Ga do strongly. Plane-wave PAW DFT, with no zero-point terms. Learned potentials proposed the structures, r²SCAN+rVV10 converged them, and any other method is a single point on those. RPBE has no dispersion term, so can put a state that dispersion binds, as it does a large adsorbed molecule, far too high. This sort missed our check against whether acetylacetone etches oxide powders continuously, a little or not at all, which tests only an order. Over 9 cases, the energy of an atom's whole removal from one flat face in r²SCAN+rVV10 put 7 of 20 like pairs (35%) in the measured order, where the mark was 75% and chance gives 50%. So these energies alone don't tell which oxides an acid etches. No other acid was tested. Split afterwards, 4 of 6 pairs of one valence were right, but only 3 of the other 14. The likely reason is that these energies lack the entropy of the gas that is used up, and so favour a metal that takes more ligands. With two or more ligands on the atom, one search alone can miss a far lower form. "], "members": [{"member": "1", "note": "[surface] + CH₃OH → [Al with 1 OCH₃, 1 H]. Its own record lists a doubt.", "r²SCAN+rVV10": -2.54, "HSE06-D3(BJ)": -2.49, "rev-vdW-DF2": -2.21, "ωB97M-V": -2.52}, {"member": "2", "note": "[Al with 1 OCH₃, 1 H] + CH₃OH → [Al with 2 OCH₃, 2 H]. With 2 OCH₃, 1 of the surface's own O has changed site. That state's energy includes this, on which the methods can differ much. Its own record lists a doubt.", "r²SCAN+rVV10": -2.03, "HSE06-D3(BJ)": -1.89, "rev-vdW-DF2": -1.97, "ωB97M-V": -2.03}, {"member": "3", "note": "[Al with 2 OCH₃, 2 H] + CH₃OH → [Al with 3 OCH₃, 3 H]. With 2 OCH₃, 1 of the surface's own O has changed site. That state's energy includes this, on which the methods can differ much. With 3 OCH₃, the Al atom has moved 2.3 Å from its site. Its own record lists a doubt.", "r²SCAN+rVV10": -0.93, "HSE06-D3(BJ)": -0.86, "rev-vdW-DF2": -0.93, "RPBE": -0.72, "ωB97M-V": -0.84}]}]}